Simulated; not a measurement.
{"formula": "KSrCoH6", "space_group": "F-43m", "property": "Bader charges", "method": {"name": "r²SCAN, with Bader's analysis of the density", "program": "our DFT code", "known_error": "In our tests on over 100 crystals, our DFT code's and VASP's mean charges of an element differed by 0.01 e in the median, and by about 0.3 e at most, in perchlorates, where our DFT code's match a calculation with all the electrons."}, "notes": ["A Bader charge is not an oxidation state: in a salt it's usually smaller, and in an alloy it also counts how the atoms share the space.", "Our own script averages the atoms' charges, and gives any maximum of the density on a bond between two like atoms of a non-metal or metalloid to those atoms.", "The remaining notes are on the crystal's structure and ground state.", "The gap in r²SCAN is typically 20 to 30% too narrow, by our tests."], "structure": {"cell": {"a": 7.536}, "sites": [["K", "4a", 0, 0, 0], ["Sr", "4b", 0.5, 0.5, 0.5], ["Co", "4c", 0.25, 0.25, 0.25], ["H", "24g", 0.0448, 0.25, 0.25]], "relaxed_in": "r²SCAN", "starting_structure": "a calculated one, made by putting other elements into a structure from the Materials Project or the Crystallography Open Database and relaxing it with the learned potential PET-OMat"}, "values": {"mean_charges_e": {"K": 0.78, "Sr": 1.57, "Co": 0.42, "H": -0.46}, "mean_basin_volumes_Å3": {"K": 18.2, "Sr": 19.5, "Co": 11.1, "H": 9.7}}, "ground_state": {"method": "r²SCAN", "program": "our DFT code", "energy_above_hull_meV_per_atom": 0, "magnetic_order": "none"}, "run_times": {"this_property": ["Our DFT code, r²SCAN single point with Bader charges (9 atoms, 7×7×7 k-mesh): 10 s on 4 vCPUs (Intel Xeon)."]}}